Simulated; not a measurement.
{"formula": "AgBiGeTe3", "space_group": "Imm2", "property": "relaxed structure and formation energy", "method": {"name": "r²SCAN+rVV10", "program": "dft"}, "notes": ["A learned potential took the relaxation's first steps, and DFT finished it. No distortion of lower symmetry was looked for, except any that an order of spins or orbitals brings, so the crystal may be unstable against one.", "The hull is built from a list of measured and predicted phases of these elements, in the same method. Most of those were relaxed by a learned potential and then loosely by DFT, which in a few left the potential's cell as it was.", "In our tests the cohesive energies of 22 transition metals missed by 0.4 eV per atom on average, and a compound carries its elements' errors in proportion.", "Without spin–orbit coupling, which lowers free atoms of Tl, Pb, Bi and Po, the cohesive energy is too high.", "A label such as Te1 counts that element's sites, in the structure's order.", "Our list of phases has no other structure of this formula, so none was compared.", "The relaxed crystal is itself among the listed phases, one from the Materials Project.", "r²SCAN+rVV10 puts Cu's and Ag's filled d levels too high, so such a compound's gap is typically 0.6 to 1.1 eV too narrow, and can close."], "caution": "Some of these results are doubtful; see the notes after them.", "values": {"formation_energy_eV_per_atom": -0.1, "energy_above_hull_meV_per_atom": 63, "cohesive_energy_eV_per_atom": 2.98, "band_gap_eV": 0.0, "states_at_fermi_level_per_eV_per_atom": 0.03, "unenhanced_sommerfeld_coefficient_mJ_per_K2_per_mol_of_atoms": 0.08, "density_g_per_cm3": 7.57, "volume_Å3_per_atom": 28.22, "magnetic_order": "none", "formation_energy_with_spin_orbit_eV_per_atom": -0.07, "band_gap_with_spin_orbit_eV": 0.0, "states_at_fermi_level_with_spin_orbit_per_eV_per_atom": 0.05, "dimensions_of_bonding": 3, "is_polar": true, "nearest_neighbours_Å": {"Ge–Te": 2.99, "Ag–Te": 3.02, "Bi–Te": 3.03}, "neighbours": {"Ag": "6 Te (2 at 3.02 and 4 at 3.04 Å) [AgTe₆ octahedron]", "Bi": "6 Te (2 at 3.03, 2 at 3.10 and 2 at 3.16 Å) [BiTe₆ octahedron, angles 86 to 93°]", "Ge": "6 Te (2 at 2.99, 2 at 3.00 and 2 at 3.03 Å) [GeTe₆ octahedron]", "Te1": "2 Ge at 2.99 Å, 2 Ag at 3.04 Å and 2 Bi at 3.16 Å", "Te2": "2 Ge at 3.00 Å, 2 Ag at 3.02 Å and 2 Bi at 3.03 Å", "Te3": "2 Ge at 3.03 Å, 2 Ag at 3.04 Å and 2 Bi at 3.10 Å"}, "lowest_mixture_of_other_formulas": [{"formula": "BiGeTe3", "space_group": "P-31m", "share_of_atoms": 0.556, "formation_energy_eV_per_atom": -0.189, "structure_is_by_analogy": true}, {"formula": "Ag2Te", "space_group": "P2_1/c", "share_of_atoms": 0.25, "formation_energy_eV_per_atom": -0.081, "structure_is_from": "the Materials Project"}, {"formula": "Bi2Te3", "space_group": "R-3m", "share_of_atoms": 0.139, "formation_energy_eV_per_atom": -0.268, "structure_is_from": "the Materials Project"}, {"formula": "Ge", "share_of_atoms": 0.056}], "energy_above_that_mixture_meV_per_atom": 63}, "structure": {"cell": {"a": 4.314, "b": 6.062, "c": 12.947}, "sites": [["Ag", "2a", 0, 0, 0], ["Bi", "2a", 0, 0, 0.3374], ["Ge", "2a", 0, 0, 0.6757], ["Te", "2b", 0, 0.5, 0.016], ["Te", "2b", 0, 0.5, 0.3364], ["Te", "2b", 0, 0.5, 0.6652]], "relaxed_in": "r²SCAN+rVV10", "before_relaxation": {"source": "a calculated one from the Materials Project", "space_group": "Imm2", "cell": {"a": 4.359, "b": 6.148, "c": 13.096}, "sites": [["Ag", "2a", 0, 0, 0], ["Bi", "2a", 0, 0, 0.333], ["Ge", "2a", 0, 0, 0.6722], ["Te", "2b", 0, 0.5, 0.0084], ["Te", "2b", 0, 0.5, 0.33], ["Te", "2b", 0, 0.5, 0.6621]]}}, "notes_on_the_results": {"notes": ["The values with spin–orbit coupling rest on a further run, with no atom moved. All the others leave it out. In our tests on four compounds of Pb, formation energies lay 0.12 eV per atom below measured enthalpies on average without the coupling, and 0.03 below with it. The coupling's change in the states at the Fermi level is only rough, above all near a band's edge, since its tetrahedra aren't corrected for the bands' curvature. The states vary steeply with energy near the Fermi level, so their average can be far from the density at that level itself.", "The states at the Fermi level are averaged over about 0.1 eV. Its bands overlap so little that this average may be what gives it most of them, so they and the Sommerfeld coefficient are only rough.", "Through its 6 Te, Ag shares edges with 2 Ag, 5 Bi and 5 Ge, and corners with 2 Ag (Ag–Te–Ag 172°), 2 Bi and 2 Ge. Through its 6 Te, Bi shares edges with 5 Ag, 2 Bi and 5 Ge, and corners with 2 Ag, 2 Bi (Bi–Te–Bi 179°) and 2 Ge. Through its 6 Te, Ge shares edges with 5 Ag, 5 Bi and 2 Ge, and corners with 2 Ag, 2 Bi and 2 Ge (Ge–Te–Ge 175°).", "The formation energy is relative to fcc Ag, rhombohedral Bi, diamond Ge and trigonal Te.", "No lower state came from starting with parallel spins.", "It has no gap, as the valence and conduction bands overlap, by at least 0.06 eV.", "With spin–orbit coupling it has no gap, as the valence and conduction bands overlap by at least 0.15 eV. Without it there is none, as they overlap by at least 0.06 eV. The two overlaps come from different k-points, so a change in them needn't all be the coupling's."], "on_the_method": {"known_error": "On compounds with a large volume per atom in our tests, it missed measured formation enthalpies by 0.06 eV per atom and volumes by 1.7% on average. Its competing phases and elements may have used any of our builds. Put on one zero, their energies agreed within 0.13 meV per atom in nine of ten, but about one magnetic run in fifty ended in another state."}}, "run_times": {"relaxation_and_ground_state": ["The learned potential PET-MAD, first guess at the structure, which DFT may not use (6 atoms): 12 s on 4 vCPUs (Intel Xeon).", "r²SCAN+rVV10 single point, 6 runs (6 atoms): from 6 s (192 k-points, light settings) to 28 s (540 k-points) on 4 vCPUs, summing to 1.7 min.", "r²SCAN+rVV10 relaxation, 2 runs (6 atoms): 14 s (120 k-points, 6 steps) and 47 s (540 k-points, 5 steps) on 4 vCPUs.", "r²SCAN+rVV10 single point with band energies, 4 runs (6 atoms, 243 k-points): from 16 s (bands at 30 k-points) to 84 s (bands at 713 k-points) on 4 vCPUs (Intel Xeon), summing to 2.8 min.", "r²SCAN+rVV10 single point with density of states (6 atoms, 135 k-points, 1,080-point k-mesh for the density of states): 2.2 min on 4 vCPUs (AMD EPYC 7R43).", "r²SCAN+rVV10+SOC single point with density of states (6 atoms, 135 k-points, 1,080-point k-mesh for the density of states): 4 s on one H100 GPU.", "r²SCAN+rVV10+SOC single point with band energies (6 atoms, 135 k-points, bands at 13 k-points): 34 s on 4 vCPUs (Intel Xeon Platinum 8488C).", "Together these used 34 vCPU-minutes and 4 s of an H100."]}}